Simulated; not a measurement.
{"formula": "Hf3TeBr7", "space_group": "Cm", "property": "Bader charges", "method": {"name": "r²SCAN+rVV10, with Bader's analysis of the density", "program": "our DFT code", "known_error": "In our tests on over 100 crystals, our DFT code's and VASP's mean charges of an element differed by 0.01 e in the median, and by about 0.3 e at most, in perchlorates, where our DFT code's match a calculation with all the electrons."}, "notes": ["Sites are numbered by element in the order of the structure's list, and are given only where an element's atoms differ by 0.05 e or more.", "A Bader charge is not an oxidation state: in a salt it's usually smaller, and in an alloy it also counts how the atoms share the space.", "Our own script averages the atoms' charges, and gives any maximum of the density on a bond between two like atoms of a non-metal or metalloid to those atoms.", "The values leave out spin–orbit coupling.", "The remaining notes are on the crystal's structure and ground state.", "Without a U, the gap in r²SCAN+rVV10 of a compound with moments on an open d shell can be several times too narrow.", "r²SCAN+rVV10 can choose the wrong magnetic order, or give one to a crystal that really has none."], "values": {"mean_charges_e": {"Hf": 1.77, "Te": -0.83, "Br": -0.64}, "charges_of_unlike_sites_e": {"Hf1": 1.72, "Hf2": 1.8}, "mean_basin_volumes_Å3": {"Hf": 14.7, "Te": 39.8, "Br": 34.6}}, "structure": {"cell": {"a": 12.775, "b": 7.515, "c": 6.819, "beta": 90.6}, "sites": [["Hf", "2a", 0, 0, 0], ["Hf", "4b", 0.2102, 0.2208, 0.0067], ["Te", "2a", 0.1513, 0, 0.316], ["Br", "2a", 0.3118, 0, 0.773], ["Br", "2a", 0.6379, 0, 0.2114], ["Br", "2a", 0.8054, 0, 0.7818], ["Br", "4b", 0.0548, 0.253, 0.7512], ["Br", "4b", 0.3931, 0.2568, 0.2115]], "relaxed_in": "r²SCAN+rVV10", "starting_structure": "a calculated one from the Alexandria database"}, "ground_state": {"method": "r²SCAN+rVV10", "program": "our DFT code", "energy_above_hull_meV_per_atom": 18, "magnetic_order": "antiferromagnetic"}, "notes_on_the_results": {"notes": ["The remaining notes are on the crystal's structure and ground state.", "The crystal's relaxation began in space group P3m1 with 11 atoms in the primitive cell, and didn't keep that symmetry."]}, "run_times": {"this_property": ["Our DFT code, r²SCAN+rVV10 single point with Bader charges (22 atoms, 72 k-points, spin-polarised): 2.4 min on 16 vCPUs (Intel Xeon)."]}}